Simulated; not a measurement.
{"formula": "CuMgPdF6", "space_group": "P4_2nm", "property": "magnetic ground state among collinear orders", "method": {"name": "r²SCAN+U (U = 3 eV on Cu)", "program": "dft", "known_error": "It can choose the wrong order, or give one to a crystal that really has none, and on three antiferromagnets of divalent Cu in our tests, r²SCAN with a U made the strongest coupling 1.3 to 1.9 times the measured one. Its competing phases and elements may have used any of our builds. Put on one zero, their energies agreed within 0.13 meV per atom in nine of ten, but about one magnetic run in fifty ended in another state."}, "notes": ["The moments are spins alone, and a site's is that within a sphere whose radius is about 0.4 of its atom's shortest bond.", "A label such as F1 counts that element's sites, in the structure's order.", "Where Cu is beyond divalent, the gap and the moments can be false: r²SCAN with a U gave both to LaCuO₃, whose films are paramagnetic metals (Wang et al., arXiv:2504.07369, 2025)."], "caution": "Some of these results are doubtful; see the notes after them.", "structure": {"cell": {"a": 4.726, "c": 9.67}, "sites": [["Cu", "2a", 0, 0, 0], ["Mg", "2a", 0, 0, 0.3356], ["Pd", "2a", 0, 0, 0.669], ["F", "4c", 0.1838, 0.1838, 0.174], ["F", "4c", 0.2104, 0.2104, 0.4913], ["F", "4c", 0.2073, 0.2073, 0.8421]], "relaxed_in": "r²SCAN+U (U = 3 eV on Cu)", "starting_structure": "a calculated one from the Alexandria database"}, "values": {"magnetic_order": "antiferromagnetic", "kind_of_order_is_decided_in_this_method": false, "net_moment_μB_per_formula_unit": 0.0, "site_moments_μB": {"Cu": [0.82, -0.82], "Pd": [1.4, -1.4], "F1": [0.06, -0.06], "F3": [0.09, -0.09]}, "list_of_orders": [{"order": "the ground state's order (spins opposed in none of the Cu–Pd pairs at 3.21 Å, all at 3.72 Å and none of the Cu–Cu pairs at 4.72 Å)", "energy_meV_per_magnetic_atom": -10.9}, {"order": "Cu opposed to Pd (spins opposed in all of the Cu–Pd pairs at 3.21 Å, all at 3.72 Å and none of the Cu–Cu pairs at 4.72 Å)", "energy_meV_per_magnetic_atom": -10.7}, {"order": "spins opposed in none of the Cu–Pd pairs at 3.21 Å, half at 3.72 Å and all of the Cu–Cu pairs at 4.72 Å", "energy_meV_per_magnetic_atom": -10.0}, {"order": "parallel spins", "energy_meV_per_magnetic_atom": 0}]}, "ground_state": {"method": "r²SCAN+U", "program": "dft", "energy_above_hull_meV_per_atom": 33}, "notes_on_the_results": {"notes": ["By their coarse meshes of k-points, the list's energies can be several meV off.", "The magnetic order is undecided, since the lowest states are too close to rank with confidence. One of them has a net moment of 1.0 μB per formula unit, and the values are for another. Spins are parallel out to 3.20 Å, and opposed in all of the Cu–Pd pairs at 3.72 Å and in none of the Cu–Cu pairs at 4.73 Å. The spins form alternating (100) layers, 2.4 Å apart.", "This is the lowest state found from 16 collinear starts. The list's distances and energies, per Cu or Pd atom, are from rougher runs with fewer k-points, on the structure relaxed from parallel spins. With the two compared states relaxed and with the full k-points, this state lies 11.8 meV per Cu or Pd atom below parallel spins. The list leaves out further states, from −9.3 up.", "The electrons with a U may settle in several states, and this is the lowest that a search found in this cell.", "The crystal has moments on Pd, which has no U, and in our tests on such compounds the gap in r²SCAN+U was typically a third of HSE06's."]}}